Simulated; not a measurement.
{"formula": "Ba2Co(AsO4)2", "space_group": "P-1", "property": "relaxed structure and formation energy", "method": {"name": "r²SCAN+U (U = 2.3 eV on Co)", "program": "dft", "known_error": "On oxides and halides with a U in our tests, it missed measured formation enthalpies by 0.03 eV per atom and volumes by 1% on average. Its competing phases and elements may have used any of our builds. Put on one zero, their energies agreed within 0.13 meV per atom in nine of ten, but about one magnetic run in fifty ended in another state."}, "notes": ["The hull is built from a list of measured and predicted phases of these elements, in the same method. Most of those were relaxed by a learned potential and then loosely by DFT, which in a few left the potential's cell as it was.", "The energies of the metals with a U, and of O₂, F₂ and Cl₂, each have a shift that is fitted to measured formation enthalpies.", "A label such as O1 counts that element's sites, in the structure's order.", "The formation energy is relative to bcc Ba, Co's fitted energy, black As (not its usual form) and O₂'s fitted energy.", "Our list of phases has no other structure of this formula, so none was compared.", "Its gap is called direct or indirect in the zone of the magnetic cell, which is twice as large as the crystal's primitive cell and folds its bands.", "In our tests on oxides, the gap in r²SCAN with a U missed measured ones by 0.5 eV on average, and was about as often too wide as too narrow.", "r²SCAN+U can choose the wrong magnetic order, or give one to a crystal that really has none."], "caution": "Some of these results are doubtful; see the notes after them.", "structure": {"cell": {"a": 4.861, "b": 5.601, "c": 7.959, "alpha": 92.07, "beta": 85.92, "gamma": 82.98}, "sites": [["Ba", "2i", 0.2026, 0.3933, 0.7264], ["Co", "1a", 0, 0, 0], ["As", "2i", 0.3593, 0.1503, 0.2229], ["O", "2i", 0.2038, 0.2891, 0.0597], ["O", "2i", 0.2548, 0.8726, 0.2163], ["O", "2i", 0.2625, 0.3307, 0.3955], ["O", "2i", 0.2888, 0.8769, 0.8018]], "relaxed_in": "r²SCAN+U (U = 2.3 eV on Co)", "before_relaxation": {"source": "a calculated one from the Open Quantum Materials Database", "space_group": "P-1", "cell": {"a": 5.147, "b": 5.725, "c": 7.167, "alpha": 74.89, "beta": 84.61, "gamma": 77.93}, "sites": [["Ba", "2i", 0.2303, 0.5199, 0.6945], ["Co", "1a", 0, 0, 0], ["As", "2i", 0.365, 0.0932, 0.2454], ["O", "2i", 0.1663, 0.2637, 0.0536], ["O", "2i", 0.2786, 0.8087, 0.2942], ["O", "2i", 0.2893, 0.2629, 0.4145], ["O", "2i", 0.304, 0.9101, 0.8174]]}}, "values": {"formation_energy_eV_per_atom": -2.199, "energy_above_hull_meV_per_atom": 37, "band_gap_eV": 3.68, "gap_is_direct": false, "least_direct_gap_eV": 3.7, "density_g_per_cm3": 4.74, "volume_Å3_per_atom": 16.48, "magnetic_order": "antiferromagnetic", "kind_of_order_is_decided_in_this_method": true, "net_moment_μB_per_formula_unit": 0.0, "dimensions_of_bonding": 3, "is_polar": false, "nearest_neighbours_Å": {"As–O": 1.68, "Co–O": 2.06, "Ba–O": 2.63}, "neighbours": {"Ba": "9 O at 2.63 to 3.29 Å", "Co": "6 O (2 at 2.06, 2 at 2.07 and 2 at 2.28 Å) [CoO₆ octahedron, uneven bonds, angles 76 to 104°]", "As": "4 O at 1.68 to 1.71 Å [AsO₄ tetrahedron, angles 104 to 118°]", "O1, O2 and O4": "1 As at 1.69 to 1.71 Å, 1 Co at 2.06 to 2.28 Å (As–O–Co 87 to 133°) and 2 Ba at 2.74 to 2.96 Å", "O3": "1 As at 1.68 Å and 3 Ba (1 at 2.63, 1 at 2.83 and 1 at 3.29 Å)"}, "shortest_distances_of_other_pairs_Å": {"Ba–Co": 3.34, "Ba–As": 3.5}, "lowest_mixture_of_other_formulas": [{"formula": "Ba3(AsO4)2", "space_group": "R-3m", "share_of_atoms": 0.5, "formation_energy_eV_per_atom": -2.615, "structure_is_from": "the Materials Project"}, {"formula": "BaCo2(AsO4)2", "space_group": "R-3", "share_of_atoms": 0.5, "formation_energy_eV_per_atom": -1.858, "structure_is_from": "the Materials Project"}], "energy_above_that_mixture_meV_per_atom": 37}, "notes_on_the_results": {"notes": ["DFT reaches this structure both by itself and after a learned potential has taken the relaxation's first steps. No distortion of lower symmetry was looked for, except any that an order of spins or orbitals brings, so the crystal may be unstable against one.", "The lowest orders that were compared lie within 1 meV per magnetic atom of each other, so in this method the crystal would order only below about 10 K, if at all, unless other pairs of spins couple more strongly.", "The crystal's relaxation moved far from the starting structure.", "Through its 9 O, Ba shares a face with 1 Co, edges with 5 Ba, 1 Co and 3 As, and corners with 2 Ba, 1 Co and 3 As. Through its 6 O, Co shares faces with 2 Ba, edges with 2 Ba and 2 As, and corners with 2 Ba and 2 As. Through its 4 O, As shares edges with 3 Ba and 1 Co, and corners with 3 Ba and 1 Co.", "Occupations of the d shells' natural orbitals, out of 1 for each spin, with U = 2.3 eV on Co: Co, majority 1.00 × 3, 0.99 × 2 and minority 0.99 × 2, 0.15, 0.10, 0.04.", "The electrons with a U may settle in several states, and this is the lowest that a search found in this cell."]}, "run_times": {"relaxation_and_ground_state": ["The learned potential PET-OMat, first guess at the structure, which DFT may not use (13 atoms): 12 s on 4 vCPUs (AMD EPYC).", "r²SCAN+U single point, 8 runs: from 13 s (13 atoms, 48 k-points, light settings) to 39 s (13 atoms, 40 k-points, spin-polarised) on 4 vCPUs (AMD EPYC), summing to 3.1 min.", "r²SCAN+U single point, 20 runs (spin-polarised): from 10 s (26 atoms, 24 k-points, light settings) to 38 s (26 atoms, 96 k-points) on 16 vCPUs (AMD EPYC), summing to 6.3 min.", "r²SCAN+U search for the lowest filling of the orbitals, 3 runs (spin-polarised, light settings): from 24 s (26 atoms, 8 k-points) to 26 s (13 atoms, 18 k-points) on 4 vCPUs (AMD EPYC), summing to 76 s.", "r²SCAN+U relaxation, 3 runs (13 atoms, spin-polarised): from 13 s (30 k-points, 2 steps) to 37 s (36 k-points, 10 steps) on 16 vCPUs (AMD EPYC), summing to 69 s.", "r²SCAN+U single point with band energies, 2 runs (26 atoms, 96 k-points, spin-polarised): 37 s (bands at 29 k-points) and 70 s (bands at 104 k-points) on 16 vCPUs (AMD EPYC).", "Together these used 2.8 vCPU-hours."]}}